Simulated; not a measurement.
{"formula": "ErCo2B2", "space_group": "I4/mmm", "property": "optical response and colour of a metal", "method": {"name": "r²SCAN", "program": "our DFT code", "known_error": "In our tests on 21 metals, its reflectance near 633 nm missed the measured one by 4 percentage points in the median, but by 19 to 28 in copper, TiN and AuAl₂, and in an earlier test by 38 in VN."}, "notes": ["The spectrum is that of independent particles, without local fields or spin–orbit coupling. The free electrons' damping isn't calculated, but taken as 0.1 eV. The transitions between bands are smeared by 0.1 eV, and their lifetimes, which would smooth peaks and dips, are left out.", "A reflectance is a flat surface's at normal incidence, and the colour is that of its mirror reflection in daylight. They and ε are means over polarisations. The film is free-standing and has that mean ε, and the sunlight is AM1.5G. The sphere is far smaller than the wavelength, and a value for a range is a mean over photon energy. The dip is the lowest clear local minimum from 390 to 750 nm, and its place is only rough.", "The 4f electrons of Er are held in the core, so every transition from or to them is missing.", "The lowest plasmon is taken as the first energy at which ε₁ rises through zero with an ε₂ under 2, or under 5 if that zero is sharp. The strongest peak of energy loss can lie far higher. Over 8 eV ε₁ often grazes zero, so the plasmon can be many eV wide, and another zero could have counted. Its energy hasn't been tested against measurement.", "The remaining notes are on the crystal's structure and ground state.", "Er is calculated as trivalent, with its 4f electrons held in the core, so their moment and levels are left out. Its PAW file is pslibrary's, regenerated with an added f projector that was set by agreement with VASP."], "caution": "The crystal's structure or ground state is in some doubt; see the notes after the results.", "structure": {"cell": {"a": 3.518, "c": 9.193}, "sites": [["Er", "2a", 0, 0, 0], ["Co", "4d", 0, 0.5, 0.25], ["B", "4e", 0, 0, 0.3501]], "relaxed_in": "r²SCAN", "starting_structure": "a calculated one from the Materials Project"}, "values": {"unscreened_plasma_energy_of_free_electrons_eV": 4.57, "least_unscreened_plasma_energy_over_polarisations_eV": 4.1, "polarisation_of_plasmon_and_onset": "along c", "lowest_plasmon_eV": 14.85, "interband_onset_eV": null, "reflectance_percent": {"450 nm": 41, "550 nm": 47, "633 nm": 51, "650 nm": 51}, "permittivity_at_633_nm": {"ε1": 1.9, "ε2": 17}, "dip_in_reflectance": {"wavelength_nm": 400, "reflectance_percent": 36}, "interband_ε2": {"0.5 eV": 17, "0.75 eV": 21, "1 eV": 31, "1.25 eV": 23, "1.5 eV": 17, "2 eV": 16, "3 eV": 8.9, "5 eV": 8.7}, "colour_CIELAB": {"L*": 74, "a*": 1, "b*": 7, "C*": 7}, "sunlight_absorbed_by_an_opaque_piece_percent": 47, "daylight_through_a_10_nm_film_percent": 31, "width_of_hyperbolic_range_eV": 0.0, "absorption_of_a_small_sphere_in_water_um2_per_um3": {"400 to 700 nm": 20, "700 to 1350 nm": 6.5}, "mean_interband_ε2_from_800_to_2500_nm": 23}, "ground_state": {"method": "r²SCAN", "program": "our DFT code", "energy_above_hull_meV_per_atom": 0, "magnetic_order_without_4f_moments": "none"}, "notes_on_the_results": {"notes": ["The free electrons' plasma energy is 4.57 eV (4.1 across c and 5.4 along c). The plasmon is given for light polarised along c, where the crystal conducts best. That polarisation's ε₁ first rises through zero at 2.34 eV, but with an ε₂ of 6.9 that is too damped to count as a plasmon. The lowest zero that is sharp, or has little loss, is the plasmon at 14.85 eV.", "Up to 8 eV, the mean ε₂ of the transitions between bands has local peaks of 31 at 1.0 eV and 10 at 4.6 eV. For light polarised along c, the ε₂ of the transitions between bands is already over 1 at 0.3 eV, the lowest energy that is looked at, so no onset is given. A clear window, in which it stays under 1 just above the plasmon, is looked for only where the plasmon lies under 5 eV.", "At 633 nm, by axis, ε is 4.7 + 21i across c and −3.6 + 8.3i along c.", "The absorption of a small sphere of it in water has no strong, clear peak between 0.5 and 5 eV, but rises to 58 μm² per μm³ by 5 eV. The sphere's plasmon needs ε₁ near −3.5 and a small ε₂.", "From 5.46 eV to 6.50 eV, ε₁ is negative for one polarisation and positive for another, and that is the widest of several such stretches. But to count as hyperbolic it has to be larger in size than ε₂ in both, and no such range is 0.05 eV wide. Within that stretch it comes nearest at 6.20 eV, where ε is 0.97 + 5.1i across c and −1.0 + 5.2i along c.", "The remaining notes are on the crystal's structure and ground state.", "Learned potentials relaxed some other structures of this formula and put them higher, and DFT didn't calculate them, so one may still be lower."]}, "run_times": {"this_property": ["Our DFT code, r²SCAN single point with independent-particle optics (5 atoms, 1,125 k-points, 35 empty bands): 85 s on 4 vCPUs (AMD EPYC)."]}}